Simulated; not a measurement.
{"formula": "Y2Ag2Te3Se", "space_group": "Cm", "property": "infrared spectrum", "method": {"name": "r²SCAN+rVV10, from the harmonic vibrations at Γ and the Born charges, with the response to a field in r²SCAN", "program": "dft", "known_error": "In our tests of r²SCAN on 200 measured infrared and Raman lines of 41 crystals, half of the frequencies were within 1.6% and nine in ten within 7%, soft ones worst, but no intensity was compared with a measurement."}, "notes": ["By symmetry, the optical modes are 12A′ + 9A″, seen in both Raman and infrared spectra.", "Only a few kinds of bond are examined in naming a mode's motion, so it may also stretch others.", "The lines are at their harmonic, transverse frequencies. Stability away from Γ wasn't calculated. Intensities are areas, averaged over directions and for a mole of the formula as it's written. A relative one has the largest as 100. Brackets give the direction of the field that is absorbed. Only the main shares of the kinetic energy are given.", "The values leave out spin–orbit coupling.", "The remaining notes are on the crystal's structure and ground state.", "r²SCAN+rVV10 puts Cu's and Ag's filled d levels too high, so such a compound's gap is typically 0.6 to 1.1 eV too narrow, and can close."], "caution": "Some of these results are doubtful; see the notes after them.", "values": {"infrared_active_lines": 21, "strongest_line_cm-1": 141, "its_intensity_km_per_mol": 464, "total_intensity_km_per_mol": 2135, "highest_polar_longitudinal_frequency_cm-1": 214, "lines": [{"frequency_cm-1": 36, "symmetry": "A″ (∥ b)", "relative_intensity": 0, "raman_active": true, "kinetic_energy": "Ag 79%, Te 16%"}, {"frequency_cm-1": 43, "symmetry": "A″ (∥ b)", "relative_intensity": 0, "raman_active": true, "kinetic_energy": "Ag 44%, Te 40%, Y 16%"}, {"frequency_cm-1": 46, "symmetry": "A′ (⊥ b)", "relative_intensity": 3, "raman_active": true, "kinetic_energy": "Ag 36%, Y 30%, Te 29%"}, {"frequency_cm-1": 57, "symmetry": "A′ (⊥ b)", "relative_intensity": 0, "raman_active": true, "kinetic_energy": "Ag 65%, Te 22%"}, {"frequency_cm-1": 69, "symmetry": "A′ (⊥ b)", "relative_intensity": 0, "raman_active": true, "kinetic_energy": "Y 39%, Te 30%, Ag 20%"}, {"frequency_cm-1": 73, "symmetry": "A″ (∥ b)", "relative_intensity": 0, "raman_active": true, "kinetic_energy": "Ag 68%, Te 31%"}, {"frequency_cm-1": 82, "symmetry": "A′ (⊥ b)", "relative_intensity": 0, "raman_active": true, "kinetic_energy": "Ag 71%"}, {"frequency_cm-1": 82, "symmetry": "A″ (∥ b)", "relative_intensity": 7, "raman_active": true, "kinetic_energy": "Se 49%, Te 28%, Ag 20%"}, {"frequency_cm-1": 115, "symmetry": "A″ (∥ b)", "relative_intensity": 34, "raman_active": true, "kinetic_energy": "Te 41%, Ag 28%, Se 25%", "motion": "stretches Ag–Te"}, {"frequency_cm-1": 116, "symmetry": "A′ (⊥ b)", "relative_intensity": 6, "raman_active": true, "kinetic_energy": "Te 54%, Se 21%, Y 16%"}, {"frequency_cm-1": 119, "symmetry": "A″ (∥ b)", "relative_intensity": 4, "raman_active": true, "kinetic_energy": "Te 63%, Ag 20%", "motion": "stretches Ag–Te"}, {"frequency_cm-1": 121, "symmetry": "A″ (∥ b)", "relative_intensity": 5, "raman_active": true, "kinetic_energy": "Te 83%", "motion": "stretches Ag–Te"}, {"frequency_cm-1": 123, "symmetry": "A′ (⊥ b)", "relative_intensity": 44, "raman_active": true, "kinetic_energy": "Te 50%, Ag 41%", "motion": "stretches Ag–Te"}, {"frequency_cm-1": 134, "symmetry": "A′ (⊥ b)", "relative_intensity": 0, "raman_active": true, "kinetic_energy": "Te 91%"}, {"frequency_cm-1": 141, "symmetry": "A′ (⊥ b)", "relative_intensity": 100, "raman_active": true, "kinetic_energy": "Y 59%, Te 33%"}, {"frequency_cm-1": 150, "symmetry": "A′ (⊥ b)", "relative_intensity": 6, "raman_active": true, "kinetic_energy": "Y 61%, Te 23%", "motion": "stretches Y–Se"}, {"frequency_cm-1": 159, "symmetry": "A′ (⊥ b)", "relative_intensity": 42, "raman_active": true, "kinetic_energy": "Te 64%, Y 32%"}, {"frequency_cm-1": 160, "symmetry": "A″ (∥ b)", "relative_intensity": 12, "raman_active": true, "kinetic_energy": "Y 85%"}, {"frequency_cm-1": 163, "symmetry": "A″ (∥ b)", "relative_intensity": 87, "raman_active": true, "kinetic_energy": "Y 55%, Te 43%"}, {"frequency_cm-1": 169, "symmetry": "A′ (⊥ b)", "relative_intensity": 32, "raman_active": true, "kinetic_energy": "Y 63%, Se 31%", "motion": "stretches Y–Se"}, {"frequency_cm-1": 181, "symmetry": "A′ (⊥ b)", "relative_intensity": 75, "raman_active": true, "kinetic_energy": "Se 73%, Y 22%", "motion": "stretches Y–Se"}]}, "structure": {"cell": {"a": 9.727, "b": 10.187, "c": 4.517, "beta": 90.65}, "sites": [["Ag", "4b", 0, 0.2469, 0], ["Y", "2a", 0.2513, 0, 0.184], ["Y", "2a", 0.7235, 0, 0.7722], ["Te", "2a", 0.9422, 0, 0.2703], ["Te", "4b", 0.2483, 0.2047, 0.6934], ["Se", "2a", 0.5408, 0, 0.2542]], "relaxed_in": "r²SCAN+rVV10", "starting_structure": "a calculated one from the Open Quantum Materials Database"}, "ground_state": {"method": "r²SCAN+rVV10", "program": "dft", "energy_above_hull_meV_per_atom": 26, "magnetic_order": "none"}, "notes_on_the_results": {"notes": ["The second strongest line, at 163 cm⁻¹, is 87% as strong as the strongest, so a small error could make them change places.", "The Born charges, as means over directions and each element's atoms, are 1.02 for Ag, 4.32 for Y, −2.56 for Te and −3.02 for Se. A line's dipole needn't follow from the mean Born charges, since their principal values run from −3.50 to −1.59 for Te and from −3.95 to −2.15 for Se."]}, "run_times": {"this_property": ["r²SCAN+rVV10 finite-difference Γ-point phonons with their ground state (8 atoms, 120 k-points): 3.1 min on 16 vCPUs (Intel Xeon).", "r²SCAN DFPT permittivity and Born charges with their ground state (8 atoms, 120 k-points, further k-points of its own for the field's response): 53 s on 16 vCPUs (AMD EPYC).", "Together these used 64 vCPU-minutes."]}}